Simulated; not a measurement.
{"formula": "TlH2PO3", "space_group": "Pna2_1", "property": "phonon spectrum", "method": {"name": "harmonic phonons by finite displacements in r²SCAN", "program": "The DFT code for the forces and phonopy 4.13 for the dynamical matrices, with our own scripts for the force constants, their interpolation and the sums", "known_error": "In our tests of r²SCAN on insulators without moments, the highest optical frequency at Γ, without any longitudinal shift, was typically 1.3% from the measured one (91 crystals) and the entropy at 298 K 1.2% (62), with nine in ten within about 6 and 4%, but one soft polar mode was 30% too low. Those tests had phonopy's usual interpolation, and not this one, which hasn't been tested against measurement. It's least sure for the softest sound waves, which it can make too stiff or too soft, and so for the displacements, above all in layers, chains or molecules."}, "notes": ["The force constants are from frozen waves at 8 distinct wavevectors, on a superlattice that is at least 13 Å across.", "The LO–TO splitting is from Born charges and ε∞ found by perturbation theory with r²SCAN.", "The optical frequencies at Γ are without the shift of the longitudinal modes.", "The sums over the modes are given whether or not the crystal survives to each temperature, and leave out anharmonicity and thermal expansion.", "An instability between the calculated wavevectors could be missed, as could a weak one to a uniform strain.", "The Debye temperature is that of a Debye spectrum with the same mean frequency, and can lie far from the usual one, which rests on the sound waves.", "Wavevectors q are in the reciprocal axes of the conventional cell.", "The vibrations are calculated without spin–orbit coupling, which can shift them with such heavy atoms.", "The remaining notes are on the crystal's structure and ground state.", "The gap in r²SCAN is typically 20 to 30% too narrow, by our tests.", "With spin–orbit coupling a gap in r²SCAN is usually too narrow, so it needn't be nearer the real one than the gap without."], "structure": {"cell": {"a": 6.655, "b": 6.842, "c": 8.879}, "sites": [["Tl", "4a", 0.0079, 0.0556, 0], ["H", "4a", 0.0543, 0.3917, 0.3688], ["H", "4a", 0.2186, 0.6969, 0.2185], ["P", "4a", 0.0333, 0.5091, 0.747], ["O", "4a", 0.1334, 0.6535, 0.6438], ["O", "4a", 0.1491, 0.5885, 0.1606], ["O", "4a", 0.1671, 0.3507, 0.8133]], "relaxed_in": "r²SCAN", "starting_structure": "a calculated one from the Materials Cloud three-dimensional crystals database, as copied in the data set Massive Atomic Diversity"}, "values": {"has_imaginary_modes": false, "highest_frequency_cm-1": 2853, "optical_frequencies_at_gamma_cm-1": [31, 34, 41, 43, 43, 51, 52, 52, 54, 56, 67, 68, 72, 78, 85, 89, 94, 101, 106, 111, 113, 116, 116, 118, 130, 130, 144, 154, 184, 236, 245, 246, 258, 421, 422, 425, 433, 447, 447, 448, 449, 532, 534, 547, 547, 892, 898, 903, 911, 918, 924, 934, 946, 987, 989, 1004, 1006, 1012, 1012, 1013, 1014, 1021, 1022, 1059, 1066, 1124, 1130, 1140, 1163, 1286, 1295, 1298, 1299, 2445, 2447, 2447, 2452, 2738, 2751, 2797, 2820], "highest_longitudinal_frequency_at_gamma_cm-1": 2853, "frequencies_at_zone_boundary_cm-1": {"q = (0, 0, 1/2)": [23, 23, 24, 24, 32, 32, 42, 42, 50, 50, 54, 54, 59, 59, 72, 72, 85, 85, 92, 92, 109, 109, 114, 114, 115, 115, 125, 125, 146, 146, 171, 171, 241, 241, 251, 251, 422, 422, 429, 429, 447, 447, 448, 448, 541, 541, 545, 545, 895, 895, 911, 911, 924, 924, 940, 940, 990, 990, 1006, 1006, 1012, 1012, 1014, 1014, 1022, 1022, 1062, 1062, 1127, 1127, 1164, 1164, 1296, 1296, 1298, 1298, 2446, 2446, 2452, 2452, 2752, 2752, 2808, 2808], "q = (0, 1/2, 1/2)": [24, 24, 30, 30, 37, 37, 46, 46, 50, 50, 52, 52, 62, 62, 74, 74, 78, 78, 84, 84, 104, 104, 112, 112, 113, 113, 126, 126, 142, 142, 168, 168, 241, 241, 251, 251, 424, 424, 432, 432, 444, 444, 449, 449, 538, 538, 549, 549, 898, 898, 909, 909, 918, 918, 941, 941, 992, 992, 1006, 1006, 1011, 1011, 1016, 1016, 1024, 1024, 1060, 1060, 1141, 1141, 1165, 1165, 1291, 1291, 1297, 1297, 2447, 2447, 2450, 2450, 2742, 2742, 2832, 2832], "q = (1/2, 0, 0)": [25, 25, 30, 30, 36, 36, 42, 42, 42, 42, 59, 59, 68, 68, 71, 71, 74, 74, 88, 88, 102, 102, 104, 104, 118, 118, 133, 133, 154, 154, 162, 162, 241, 241, 257, 257, 429, 429, 440, 440, 442, 442, 446, 446, 534, 534, 547, 547, 899, 899, 910, 910, 927, 927, 938, 938, 1000, 1000, 1005, 1005, 1012, 1012, 1015, 1015, 1040, 1040, 1063, 1063, 1135, 1135, 1145, 1145, 1292, 1292, 1297, 1297, 2446, 2446, 2450, 2450, 2772, 2772, 2797, 2797], "q = (1/2, 1/2, 0)": [26, 26, 32, 32, 38, 38, 40, 40, 43, 43, 55, 55, 61, 61, 66, 66, 89, 89, 96, 96, 102, 102, 102, 102, 119, 119, 128, 128, 150, 150, 168, 168, 249, 249, 251, 251, 430, 430, 437, 437, 440, 440, 441, 441, 533, 533, 547, 547, 899, 899, 906, 906, 928, 928, 935, 935, 998, 998, 1002, 1002, 1012, 1012, 1014, 1014, 1042, 1042, 1045, 1045, 1142, 1142, 1163, 1163, 1294, 1294, 1295, 1295, 2446, 2446, 2449, 2449, 2777, 2777, 2789, 2789], "q = (1/2, 0, 1/2)": [26, 26, 26, 26, 37, 37, 37, 37, 53, 53, 53, 53, 68, 68, 68, 68, 82, 82, 82, 82, 102, 102, 102, 102, 125, 125, 125, 125, 161, 161, 161, 161, 249, 249, 249, 249, 436, 436, 436, 436, 442, 442, 442, 442, 541, 541, 541, 541, 904, 904, 904, 904, 933, 933, 933, 933, 1002, 1002, 1002, 1002, 1014, 1014, 1014, 1014, 1047, 1047, 1047, 1047, 1143, 1143, 1143, 1143, 1295, 1295, 1295, 1295, 2448, 2448, 2448, 2448, 2784, 2784, 2784, 2784], "q = (0, 1/2, 0)": [27, 27, 30, 30, 34, 34, 36, 36, 49, 49, 55, 55, 64, 64, 71, 71, 77, 77, 85, 85, 106, 106, 115, 115, 118, 118, 126, 126, 138, 138, 169, 169, 240, 240, 254, 254, 424, 424, 432, 432, 444, 444, 450, 450, 533, 533, 553, 553, 896, 896, 910, 910, 918, 918, 942, 942, 991, 991, 1006, 1006, 1011, 1011, 1016, 1016, 1024, 1024, 1060, 1060, 1135, 1135, 1175, 1175, 1291, 1291, 1296, 1296, 2446, 2446, 2450, 2450, 2743, 2743, 2836, 2836], "q = (1/2, 1/2, 1/2)": [30, 30, 32, 32, 34, 34, 41, 41, 47, 47, 51, 51, 62, 62, 66, 66, 90, 90, 98, 98, 101, 101, 106, 106, 117, 117, 133, 133, 146, 146, 164, 164, 242, 242, 258, 258, 430, 430, 437, 437, 439, 439, 443, 443, 539, 539, 541, 541, 902, 902, 903, 903, 929, 929, 936, 936, 999, 999, 1001, 1001, 1013, 1013, 1014, 1014, 1036, 1036, 1051, 1051, 1142, 1142, 1159, 1159, 1294, 1294, 1295, 1295, 2447, 2447, 2448, 2448, 2776, 2776, 2789, 2789]}, "dispersion_cm-1": {"(ζ, 0, 0)": {"ζ = 0": [0, 0, 0, 31, 34, 41, 43, 44, 51, 52, 52, 54, 56, 67, 72, 78, 85, 89, 89, 96, 101, 106, 111, 113, 116, 118, 127, 130, 134, 149, 154, 184, 236, 246, 254, 258, 421, 425, 433, 440, 447, 447, 449, 452, 532, 534, 547, 553, 892, 898, 903, 918, 923, 930, 934, 946, 987, 1004, 1006, 1008, 1012, 1012, 1013, 1014, 1021, 1059, 1066, 1067, 1124, 1130, 1140, 1164, 1286, 1295, 1298, 1303, 2445, 2447, 2447, 2453, 2738, 2787, 2797, 2820], "ζ = 1/4*": [16, 17, 26, 33, 33, 39, 41, 44, 47, 48, 56, 56, 58, 68, 73, 76, 83, 85, 86, 93, 103, 103, 109, 111, 117, 122, 124, 134, 143, 151, 154, 177, 238, 243, 254, 259, 424, 427, 435, 441, 444, 446, 447, 450, 533, 534, 547, 551, 895, 901, 902, 918, 921, 932, 933, 944, 994, 1004, 1005, 1006, 1012, 1012, 1013, 1015, 1025, 1057, 1061, 1065, 1130, 1133, 1139, 1158, 1288, 1294, 1297, 1300, 2445, 2446, 2448, 2452, 2749, 2789, 2790, 2812], "ζ = 1/2": [25, 25, 30, 30, 36, 36, 42, 42, 42, 42, 59, 59, 68, 68, 71, 71, 74, 74, 88, 88, 102, 102, 104, 104, 118, 118, 133, 133, 154, 154, 162, 162, 241, 241, 257, 257, 429, 429, 440, 440, 442, 442, 446, 446, 534, 534, 547, 547, 899, 899, 910, 910, 927, 927, 938, 938, 1000, 1000, 1005, 1005, 1012, 1012, 1015, 1015, 1040, 1040, 1063, 1063, 1135, 1135, 1145, 1145, 1292, 1292, 1297, 1297, 2446, 2446, 2450, 2450, 2772, 2772, 2797, 2797]}, "(0, ζ, 0)": {"ζ = 0": [0, 0, 0, 31, 34, 41, 43, 43, 51, 52, 52, 54, 56, 68, 70, 72, 78, 85, 91, 94, 101, 106, 112, 116, 116, 118, 122, 129, 130, 144, 154, 196, 236, 245, 258, 259, 421, 422, 427, 433, 447, 447, 448, 449, 532, 534, 547, 560, 892, 902, 903, 911, 918, 924, 940, 946, 987, 989, 1005, 1006, 1012, 1012, 1014, 1017, 1021, 1022, 1059, 1066, 1124, 1140, 1163, 1191, 1286, 1296, 1298, 1299, 2445, 2447, 2450, 2452, 2738, 2751, 2820, 2853], "ζ = 1/4*": [16, 17, 25, 32, 34, 39, 40, 41, 48, 50, 54, 55, 58, 69, 69, 75, 79, 80, 86, 91, 107, 108, 112, 113, 117, 117, 122, 132, 134, 142, 157, 188, 237, 243, 256, 256, 423, 424, 428, 432, 445, 446, 449, 449, 532, 534, 549, 558, 894, 899, 907, 911, 918, 922, 940, 945, 990, 990, 1005, 1006, 1011, 1011, 1016, 1016, 1022, 1023, 1058, 1065, 1129, 1139, 1166, 1186, 1288, 1295, 1296, 1298, 2446, 2446, 2450, 2451, 2739, 2748, 2825, 2848], "ζ = 1/2": [27, 27, 30, 30, 34, 34, 36, 36, 49, 49, 55, 55, 64, 64, 71, 71, 77, 77, 85, 85, 106, 106, 115, 115, 118, 118, 126, 126, 138, 138, 169, 169, 240, 240, 254, 254, 424, 424, 432, 432, 444, 444, 450, 450, 533, 533, 553, 553, 896, 896, 910, 910, 918, 918, 942, 942, 991, 991, 1006, 1006, 1011, 1011, 1016, 1016, 1024, 1024, 1060, 1060, 1135, 1135, 1175, 1175, 1291, 1291, 1296, 1296, 2446, 2446, 2450, 2450, 2743, 2743, 2836, 2836]}, "(0, 0, ζ)": {"ζ = 0": [0, 0, 0, 31, 34, 41, 43, 43, 51, 52, 52, 54, 57, 67, 68, 74, 78, 89, 92, 94, 106, 111, 113, 115, 116, 116, 118, 129, 144, 145, 154, 184, 238, 245, 246, 258, 422, 422, 425, 433, 447, 447, 448, 449, 534, 542, 547, 547, 892, 898, 911, 911, 924, 924, 934, 946, 989, 991, 1004, 1006, 1012, 1012, 1013, 1014, 1021, 1022, 1059, 1066, 1124, 1130, 1163, 1165, 1295, 1297, 1298, 1299, 2445, 2447, 2451, 2452, 2751, 2752, 2797, 2820], "ζ = 1/4*": [13, 14, 17, 30, 32, 40, 41, 42, 51, 51, 53, 55, 56, 64, 70, 74, 80, 88, 92, 93, 107, 111, 113, 114, 115, 116, 121, 128, 145, 146, 159, 181, 239, 244, 247, 256, 422, 422, 426, 432, 447, 447, 448, 449, 536, 543, 546, 547, 893, 897, 911, 911, 924, 924, 935, 944, 989, 991, 1005, 1006, 1012, 1012, 1013, 1014, 1021, 1022, 1060, 1065, 1125, 1130, 1163, 1165, 1295, 1297, 1298, 1298, 2446, 2447, 2451, 2452, 2751, 2752, 2800, 2816], "ζ = 1/2": [23, 23, 24, 24, 32, 32, 42, 42, 50, 50, 54, 54, 59, 59, 72, 72, 85, 85, 92, 92, 109, 109, 114, 114, 115, 115, 125, 125, 146, 146, 171, 171, 241, 241, 251, 251, 422, 422, 429, 429, 447, 447, 448, 448, 541, 541, 545, 545, 895, 895, 911, 911, 924, 924, 940, 940, 990, 990, 1006, 1006, 1012, 1012, 1014, 1014, 1022, 1022, 1062, 1062, 1127, 1127, 1164, 1164, 1296, 1296, 1298, 1298, 2446, 2446, 2452, 2452, 2752, 2752, 2808, 2808]}}, "density_of_states": {"bin_width_cm-1": 200, "percent_of_modes": [38, 5, 14, 0, 12, 17, 5, 0, 0, 0, 0, 0, 5, 3, 2]}, "mean_frequency_cm-1": 709, "mean_frequency_by_element_cm-1": {"Tl": 48, "H": 1505, "P": 558, "O": 449}, "debye_temperature_of_the_mean_frequency_K": 1360, "widest_gap_cm-1": 1142, "branch_groups": [{"branches": 32, "range_cm-1": [0, 196], "kinetic_energy_percent": {"O": 47, "Tl": 37, "P": 13}}, {"branches": 4, "range_cm-1": [236, 259], "kinetic_energy_percent": {"O": 76, "P": 18}}, {"branches": 8, "range_cm-1": [421, 452], "kinetic_energy_percent": {"O": 82, "P": 13}}, {"branches": 4, "range_cm-1": [532, 560], "kinetic_energy_percent": {"O": 57, "P": 41}}, {"branches": 8, "range_cm-1": [892, 946], "kinetic_energy_percent": {"H": 50, "O": 38, "P": 12}}, {"branches": 12, "range_cm-1": [987, 1067], "kinetic_energy_percent": {"H": 61, "O": 27, "P": 12}}, {"branches": 4, "range_cm-1": [1124, 1191], "kinetic_energy_percent": {"O": 55, "P": 40}}, {"branches": 4, "range_cm-1": [1286, 1303], "kinetic_energy_percent": {"H": 90}}, {"branches": 4, "range_cm-1": [2445, 2453], "kinetic_energy_percent": {"H": 97}}, {"branches": 4, "range_cm-1": [2738, 2853], "kinetic_energy_percent": {"H": 93}}], "zero_point_energy_meV_per_atom": 131.9, "vibrational_free_energy_meV_per_atom": {"50 K": 131, "100 K": 127, "200 K": 112, "298 K": 92, "600 K": 2, "1000 K": -163}, "vibrational_entropy_J_per_K_mol_atoms": {"50 K": 5.0, "100 K": 10.3, "200 K": 17.4, "298 K": 22.6, "600 K": 34.3, "1000 K": 44.7}, "isochoric_heat_capacity_J_per_K_mol_atoms": {"50 K": 6.2, "100 K": 9.0, "200 K": 11.9, "298 K": 14.2, "600 K": 19.0, "1000 K": 21.8}, "isochoric_specific_heat_at_298_K_J_per_g_K": 0.348, "mean_on_site_force_constant_N_per_m": {"Tl": 39, "H": 171, "P": 962, "O": 360}, "rms_displacement_along_one_axis_at_298_K_Å": {"Tl": 0.17, "H": 0.217, "P": 0.15, "O": 0.19}, "rms_displacement_along_one_axis_at_0_K_Å": {"Tl": 0.046, "H": 0.136, "P": 0.056, "O": 0.079}, "rms_displacement_by_axis_at_298_K_Å": {"Tl": {"a": 0.164, "b": 0.159, "c": 0.186}, "H": {"a": 0.219, "b": 0.208, "c": 0.223}, "P": {"a": 0.14, "b": 0.143, "c": 0.167}, "O": {"a": 0.174, "b": 0.183, "c": 0.211}}}, "ground_state": {"method": "r²SCAN", "program": "dft", "energy_above_hull_meV_per_atom": 9, "magnetic_order": "none"}, "notes_on_the_results": {"notes": ["For the interpolation, each force constant, apart from the dipoles' part, which is summed by Ewald's method, is shared among its pair's periodic images, with weights that fall as the seventh power of their distance, and the shares are then adjusted to meet Born and Huang's conditions of rotational invariance and zero stress. That leaves the modes at the superlattice's own wavevectors as they were calculated.", "The zone's boundary is listed only where a wave doubles the cell. The softest mode there has 83% of its kinetic energy on Tl and 11% on O, and moves the atoms mostly along a. Tl moves furthest.", "The dispersion's lines are in the reciprocal axes of the conventional cell, and run from Γ up to the wave that doubles the primitive cell. A point with * is interpolated, which is least sure for the lowest branches, and can make a real mode imaginary, or an imaginary one real. At ζ = 0 the longitudinal modes have their shift for that direction."]}, "run_times": {"this_property": ["r²SCAN single point (28 atoms, 32 k-points): 22 s on 4 vCPUs (AMD EPYC).", "r²SCAN single point, 189 runs: from 5 s (28 atoms, 32 k-points) to 31 s (56 atoms, 16 k-points) on 16 vCPUs, summing to 49 min.", "r²SCAN DFPT permittivity and Born charges with their ground state (28 atoms, 24 k-points, further k-points of its own for the field's response): 20 s on 16 vCPUs (AMD EPYC).", "phonopy, phonon spectrum and thermal properties from given force constants (28 atoms): 5 s on 4 vCPUs (AMD EPYC).", "phonopy, phonon spectrum and thermal properties from given force constants (28 atoms): 29 s on 1 vCPU (Intel Xeon).", "phonopy, phonon density of states from given force constants (28 atoms): 5 s on 1 vCPU (Intel Xeon).", "phonopy, phonon dispersion from given force constants (28 atoms): 1 s on 1 vCPU (Intel Xeon).", "Together these used 13 vCPU-hours."]}}